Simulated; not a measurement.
{"formula": "Lu2Co(SO4)2(TeO3)2", "space_group": "P-1", "property": "relaxed structure and formation energy", "method": {"name": "r²SCAN+U (U = 2.3 eV on Co)", "program": "dft", "known_error": "On oxides and halides with a U in our tests, it missed measured formation enthalpies by 0.03 eV per atom and volumes by 1% on average. Its competing phases and elements may have used any of our builds. Put on one zero, their energies agreed within 0.13 meV per atom in nine of ten, but about one magnetic run in fifty ended in another state."}, "notes": ["A learned potential took the relaxation's first steps, and DFT finished it. No distortion of lower symmetry was looked for, except any that an order of spins or orbitals brings, so the crystal may be unstable against one.", "The values with spin–orbit coupling rest on a further run, with no atom moved and the spins started along c. All the others leave it out.", "The hull is built from a list of measured and predicted phases of these elements, in the same method. Most of those were relaxed by a learned potential and then loosely by DFT, which in a few left the potential's cell as it was.", "The energies of the metals with a U, and of O₂, F₂ and Cl₂, each have a shift that is fitted to measured formation enthalpies.", "A label such as O1 counts that element's sites, in the structure's order.", "Our list of phases has no other structure of this formula, so none was compared.", "In our tests on oxides, the gap in r²SCAN with a U missed measured ones by 0.5 eV on average, and was about as often too wide as too narrow.", "r²SCAN+U can choose the wrong magnetic order, or give one to a crystal that really has none."], "caution": "Some of these results are doubtful; see the notes after them.", "values": {"formation_energy_eV_per_atom": -2.117, "energy_above_hull_meV_per_atom": 0, "band_gap_eV": 3.59, "gap_is_direct": false, "least_direct_gap_eV": 3.72, "density_g_per_cm3": 5.31, "volume_Å3_per_atom": 14.18, "magnetic_order": "ferromagnetic", "kind_of_order_is_decided_in_this_method": false, "net_moment_μB_per_formula_unit": 3.0, "formation_energy_with_spin_orbit_eV_per_atom": -2.111, "band_gap_with_spin_orbit_eV": 3.58, "dimensions_of_bonding": 3, "is_polar": false, "nearest_neighbours_Å": {"S–O": 1.47, "Te–O": 1.88, "Co–O": 2.05, "Lu–O": 2.2}, "neighbours": {"Lu": "7 O at 2.20 to 2.48 Å", "Co": "6 O (2 at 2.05, 2 at 2.10 and 2 at 2.12 Å) [CoO₆ octahedron, angles 84 to 96°]", "Te": "3 O (2 at 1.88 and 1 at 1.89 Å) [TeO₃ trigonal pyramid]", "S": "4 O (1 at 1.47 and 3 at 1.48 Å)", "O1": "1 S at 1.48 Å and 1 Co at 2.12 Å (S–O–Co 129°)", "O2": "1 Te at 1.88 Å, 1 Co at 2.10 Å and 1 Lu at 2.20 Å", "O3, O4 and O5": "1 S at 1.47 to 1.48 Å and 1 Lu at 2.23 to 2.27 Å", "O6": "1 Te at 1.88 Å and 2 Lu at 2.22 and 2.30 Å", "O7": "1 Te at 1.89 Å, 1 Co at 2.05 Å (Te–O–Co 120°) and 1 Lu at 2.48 Å"}, "shortest_distances_of_other_pairs_Å": {"Lu–Co": 3.31, "Lu–Lu": 3.74}, "lowest_mixture_of_other_formulas": [{"formula": "Lu2(SO4)3", "space_group": "R-3c", "share_of_atoms": 0.442, "formation_energy_eV_per_atom": -2.399, "structure_is_from": "the Materials Project"}, {"formula": "Co2Te3O8", "space_group": "C2/c", "share_of_atoms": 0.309, "formation_energy_eV_per_atom": -1.256, "structure_is_from": "the Materials Project"}, {"formula": "Lu4(Te4O10)(SO4)4", "space_group": "P-1", "share_of_atoms": 0.165, "formation_energy_eV_per_atom": -2.18}, {"formula": "Lu6TeO12", "space_group": "R-3", "share_of_atoms": 0.082, "formation_energy_eV_per_atom": -3.465, "structure_is_from": "the Materials Project"}, {"formula": "Te", "share_of_atoms": 0.002}], "energy_above_that_mixture_meV_per_atom": -26}, "structure": {"cell": {"a": 5.41, "b": 8.063, "c": 8.006, "alpha": 112.52, "beta": 107, "gamma": 96.84}, "sites": [["Lu", "2i", 0.3363, 0.2677, 0.4703], ["Co", "1a", 0, 0, 0], ["Te", "2i", 0.3684, 0.7317, 0.8492], ["S", "2i", 0.0865, 0.7853, 0.2765], ["O", "2i", 0.037, 0.2179, 0.9159], ["O", "2i", 0.052, 0.7984, 0.7609], ["O", "2i", 0.1227, 0.3115, 0.6833], ["O", "2i", 0.2075, 0.9775, 0.4299], ["O", "2i", 0.2997, 0.6856, 0.2745], ["O", "2i", 0.3697, 0.5707, 0.6063], ["O", "2i", 0.4014, 0.083, 0.166]], "relaxed_in": "r²SCAN+U (U = 2.3 eV on Co)", "before_relaxation": {"source": "a calculated one from the Materials Project", "space_group": "P-1", "cell": {"a": 5.427, "b": 8.076, "c": 8.114, "alpha": 112.83, "beta": 107.38, "gamma": 96.64}, "sites": [["Lu", "2i", 0.3384, 0.2674, 0.4736], ["Co", "1a", 0, 0, 0], ["Te", "2i", 0.3677, 0.7324, 0.8476], ["S", "2i", 0.0813, 0.7822, 0.2738], ["O", "2i", 0.0428, 0.22, 0.9166], ["O", "2i", 0.0457, 0.7983, 0.7588], ["O", "2i", 0.1308, 0.3121, 0.6862], ["O", "2i", 0.2093, 0.9757, 0.4284], ["O", "2i", 0.2912, 0.6784, 0.2718], ["O", "2i", 0.373, 0.5711, 0.6049], ["O", "2i", 0.4004, 0.0788, 0.1648]]}}, "notes_on_the_results": {"notes": ["Another state ties with parallel spins, which are shown by convention.", "The lowest orders that were compared lie within 1 meV per magnetic atom of each other, so in this method the crystal would order only below about 10 K, if at all, unless other pairs of spins couple more strongly.", "Through its 7 O, Lu shares edges with 1 Lu, 1 Co and 1 Te, and corners with 2 Te and 3 S. Through its 6 O, Co shares edges with 2 Lu, and corners with 4 Te and 2 S. Through its 3 O, Te shares an edge with 1 Lu, and corners with 2 Lu and 2 Co. Through its 4 O, S shares corners with 3 Lu and 1 Co.", "The formation energy is relative to hcp Lu (ferromagnetic in r²SCAN, unlike the real metal; the moments lower that metal by about 25 meV per Lu atom), Co's fitted energy, trigonal Te, orthorhombic S₈ and O₂'s fitted energy.", "The magnetic order is undecided, since the lowest states are too close to rank with confidence.", "The gap depends on the order: in r²SCAN+U and on the same k-points, another state, with opposed spins and no net moment, has a gap that is 0.11 eV wider.", "Occupations of the d shells' natural orbitals, out of 1 for each spin, with U = 2.3 eV on Co: Co, majority 1.00 × 3, 0.99 × 2 and minority 0.99 × 2, 0.13, 0.10, 0.04.", "The electrons with a U may settle in several states, and this is the lowest that a search found in this cell.", "The band gap is indirect, from the zone-boundary point k = (0.5, 0.5, −0.5) to Γ. Both edges of the gap belong to the minority spin. The least direct gap within one spin lies at the zone-boundary point k = (0.5, 0, −0.5). Here k is in the reciprocal axes of the conventional cell."]}, "run_times": {"relaxation_and_ground_state": ["The learned potential PET-OMat, first guess at the structure, which DFT may not use (21 atoms): 12 s on 4 vCPUs (AMD EPYC).", "r²SCAN+U single point, 20 runs (spin-polarised): from 7 s (21 atoms, 24 k-points, light settings) to 70 s (42 atoms, 80 k-points) on 16 vCPUs (AMD EPYC), summing to 7.7 min.", "r²SCAN+U single point (21 atoms, 45 k-points, light settings): 21 s on 4 vCPUs (AMD EPYC).", "r²SCAN+U search for the lowest filling of the orbitals, 2 runs (21 atoms, 12 k-points, spin-polarised, light settings): 37 s to 2.1 min each on 4 vCPUs (AMD EPYC).", "r²SCAN+U relaxation (21 atoms, 45 k-points, spin-polarised, 7 steps): 36 s on 16 vCPUs (AMD EPYC).", "r²SCAN+U single point with band energies, 3 runs (21 atoms, spin-polarised): from 23 s (36 k-points, bands at 17 k-points) to 69 s (160 k-points, bands at 150 k-points) on 16 vCPUs (AMD EPYC), summing to 2.3 min.", "r²SCAN+U+SOC single point with band energies (21 atoms, 36 k-points, bands at 17 k-points): 4.7 min on 16 vCPUs (AMD EPYC).", "Together these used 4.3 vCPU-hours."]}}